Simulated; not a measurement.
{"series": "About 7.5 foreign atoms per nm² between two crystals of VSi2(0001)", "what_changes": "their element", "about": "These values are gathered from the members' own records, and the series may have further members that aren't given here. A pair of members is compared in the methods that have both. The methods disagree on it if two put it in opposite orders, each by more than any stated margin, and it's otherwise too close to tell if one is within that margin. Signs are counted likewise. A percentage is null where the mean size is within the margin. Agreement between methods doesn't show that they're right.", "quantities": [{"quantity": "the specific resistance at 300 K, in fΩ m²", "methods_and_checks": ["Landauer transmission at zero bias between perfect leads, by plane-wave DFT, with every method on one structure. The value is 1/G − (1/G₁ + 1/G₂)/2, where G₁ and G₂ are the ballistic conductances of the two leads alone. A join with foreign atoms is in the lowest form that was found with the conductors' faces free to rearrange, and not as a process would leave it. Leads of one conductor are aligned or twinned, so their clean join has no ordinary grain boundary and little or no resistance, whereas two conductors' has its own. Its values can differ twofold between nearly tied forms, or between repeats. This method missed its lab check. On sharp joins of 27 pairs of elemental metals, the main method differed from the resistances measured in cold, mostly sputtered multilayers by a factor of 1.8 on average, with 16 too high, and several off by over threefold. A magnet counted by a quarter of the sum of its two spins' resistances. Without the 4 pairs that mix most in those samples the mean factor was 1.6. Where two pairs' measurements differ by over 75%, it ordered them rightly 83% of the time. Through a layer of h-BN it was many orders of magnitude under the one measurement, whose transferred sheet may not have been in clean contact. We found no usable measurement for a conducting liner, a residue or a compound's join."], "agreement": {"margin": 0.02, "all methods": {"on_each_pair's_order": {"agree": 3, "disagree": 0}}, "PBEsol against r²SCAN": {"on_each_pair's_order": {"agree": 3, "disagree": 0}, "mean_difference": -13.6, "mean_absolute_difference_as_percent_of_the_mean_size": 68.9}, "LDA against r²SCAN": {"on_each_pair's_order": {"agree": 3, "disagree": 0}, "mean_difference": -15.0, "mean_absolute_difference_as_percent_of_the_mean_size": 75.9}}}, {"quantity": "the least work of separation that was found, with the foreign atoms free to take either face, in J/m²", "methods_and_checks": ["Plane-wave DFT, at 0 K, with the other methods as single points. A join with foreign atoms is in the lowest form that was found with the conductors' faces free to rearrange, and not as a process would leave it. Leads of one conductor are aligned or twinned, so their clean join has no ordinary grain boundary and little or no resistance, whereas two conductors' has its own. Its values can differ twofold between nearly tied forms, or between repeats. The work of separation is the least that was found for a cut at the join, with the foreign atoms free to take any place on either face, so a fast crack may need more. The leads' atoms only relax after each such move, though that can rebuild a face. None comes from or goes to the bulk on parting, so the faces keep any vacancies of the join. Works of adhesion missed our lab check, on 12 similar pairs, nearly all with Cu. Clean cells at 0 K differed from the measurements, most of which were made hot, by 99% of their size on average (10 too high)."], "agreement": {"margin": 0.05, "all methods": {"on_each_pair's_order": {"agree": 3, "disagree": 0}}, "PBEsol against r²SCAN": {"on_each_pair's_order": {"agree": 3, "disagree": 0}, "mean_difference": 0.197, "mean_absolute_difference_as_percent_of_the_mean_size": 16.4}, "RPBE against r²SCAN": {"on_each_pair's_order": {"agree": 3, "disagree": 0}, "mean_difference": -0.52, "mean_absolute_difference_as_percent_of_the_mean_size": 40.6}}}]}